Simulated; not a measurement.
{"formula": "Sc6PtCu5", "space_group": "Cmmm", "property": "orbital make-up of the electronic states", "method": {"name": "r²SCAN, with Löwdin's projections of the states", "program": "our DFT code", "known_error": "In our tests on 61 crystals, our DFT code and VASP agreed within 0.05 eV on a centre and 1 point on a share nine times in ten, but another choice of orbitals often changes a share by 10 to 60% of itself, and typically moves a centre by 0.1 eV, or by 0.3 for an early metal's d and 0.7 for a metal's p."}, "notes": ["Our DFT code projects the states on free atoms' orbitals, made orthogonal by Löwdin's method, and our own script averages over energy, so counts and shares are approximate.", "A shell's centre is the mean energy of the middle 80% of its filled states, over all its element's atoms, and its marks are the means around their 10% and 90% points. Its count includes its share of the bonds, so a formally empty shell has one too.", "Energies are from the Fermi level, and states are counted down to −12 eV, or −17 for Sc 3d. A shell may have gaps between its marks, so its centre is a mean and needn't be a level. Weight in a distant band can pull a mark far out, and the centre too.", "Densities of states are of both spins, and are converged to about 5%, except beside narrow peaks and in dips. Those at the Fermi level are averaged over about 0.1 eV, so beside a steep edge they take in its tail.", "The rest of the states lies in shells that aren't named, such as most elements' outer s, or in no orbital, as between the atoms. Most metals' empty p shells aren't projected on, so their neighbours' counts and shares take in part of that weight.", "The d shell of Sc is wide enough to take in part of the neighbours' states, so its weight in the filled states and at the Fermi level can be too high.", "These states are calculated without spin–orbit coupling, which would split Pt 5d."], "structure": {"cell": {"a": 4.577, "b": 13.761, "c": 6.505}, "sites": [["Sc", "4k", 0, 0, 0.2504], ["Sc", "8n", 0, 0.3328, 0.2509], ["Pt", "2b", 0.5, 0, 0], ["Cu", "2c", 0.5, 0, 0.5], ["Cu", "4i", 0, 0.1678, 0], ["Cu", "4j", 0, 0.1632, 0.5]], "relaxed_in": "r²SCAN", "starting_structure": "a calculated one from the Alexandria database"}, "values": {"filled_shells": {"Sc 3d": {"electrons_per_atom": 1.9, "centre_eV": -2.07, "lower_mark_eV": -4.4, "upper_mark_eV": -0.3}, "Pt 5d": {"electrons_per_atom": 9.0, "centre_eV": -4.0, "lower_mark_eV": -4.7, "upper_mark_eV": -2.7}, "Cu 3d": {"electrons_per_atom": 9.7, "centre_eV": -3.32, "lower_mark_eV": -3.9, "upper_mark_eV": -2.7}}, "states_at_the_fermi_level_per_eV_per_atom": 0.6, "mean_states_per_eV_per_atom_in_ranges_from_the_fermi_level": {"−1.5 to 0 eV": 0.56, "−0.3 to 0 eV": 0.65, "0 to 0.3 eV": 0.63, "0 to 1.5 eV": 0.87}, "shares_at_the_fermi_level_percent": {"Sc 3d": 60, "Cu 3d": 8, "Pt 5d": 2, "the rest": 31}, "states_at_the_fermi_level_per_eV_per_atom_of_its_element": {"Sc 3d": 0.72, "Pt 5d": 0.12, "Cu 3d": 0.11}}, "ground_state": {"method": "r²SCAN", "program": "our DFT code", "energy_above_hull_meV_per_atom": 0, "magnetic_order": "none"}, "notes_on_the_results": {"notes": ["Within 1.5 eV of the Fermi level the density of states, per eV and atom and averaged over about 0.1 eV, is highest (1.52) at the upper end of that range. Within 1.5 eV of the Fermi level it is lowest (0.27) at the lower end of that range."]}, "run_times": {"this_property": ["Our DFT code, r²SCAN single point with density of states (12 atoms, 384 k-points, 2,250-point k-mesh for the density of states): 98 s on 16 vCPUs (Intel Xeon)."]}}